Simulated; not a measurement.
{"step": "Hf(N(CH3)2)2(NH2)(Cp)* + H* → Hf(N(CH3)2)(NH2)(Cp)* + HN(CH3)2*", "abbreviations": {"Cp": "cyclopentadienyl, C5H5"}, "face": "HfN(100)", "about": "Part of a network of reactions for the thermal atomic layer deposition of HfN on itself. The slab was cut from the crystal at rev-vdW-DF2's lattice (a = 4.529 Å), and is 6.9 Å thick, with its lowest 50% of atoms held and Hf and N outermost. In rev-vdW-DF2 it had the lowest surface energy of 6 endings with the film's own formula, of 6 low-index faces that aren't polar, each in its smallest cell. In rev-vdW-DF2's tests of this slab with Cl, CO and an adatom, a finer k-mesh than the energies' moved an energy of adsorption by up to 0.02 eV (1.1%), a wider cell (where the site was the same) by 0.01 eV (0.6%), and more held layers by 0.07 eV (3.0%), where the percentages are of those energies' mean size. Its low work function can bring the program's warning of density in the vacuum, but 7.5 Å more vacuum moved the energies of NH₃, NH₂ and Br by at most 0.001 eV (0.1% of their binding). Vibrations are taken on a rigid slab, so by the reduced mass the stretch of a bond to one of its N, other than H's, can be a quarter or more too low.", "method": "Plane-wave PAW DFT in our DFT code. rev-vdW-DF2 made the structures and vibrations, from starts that learned potentials proposed, and r²SCAN+rVV10, optB88-vdW and RPBE are single points on those structures. optB88-vdW is close kin to rev-vdW-DF2, so their agreement shows little, and RPBE has no dispersion, so it binds large fragments too weakly. A star marks what is adsorbed. Each fragment is alone in its cell on a clean face, where a film that grows is crowded and rough. Energies are electronic, with no zero-point energy unless they say so. The slab is Hf60N60, with its lowest 60 atoms held, in a cell of 1.54 nm² by 27.5 Å, with a dipole correction. Its k-mesh is 2×2 shifted for structures and 3×3 shifted for energies, which are extrapolated from a Gaussian smearing of 0.2 eV. Each energy had a search for lower electronic states. rev-vdW-DF2's also tested for a magnet, and the other methods have spin only where it found one. Wavenumbers are with the slab held still, so by the reduced mass the stretch of a bond to one of its atoms is too low, by up to about half where that atom is much the lighter. Reactants and products are each at their lowest found, and apart, from runs that aren't among those timed here. Atoms count as bonded within 1.22 times the sum of their covalent radii plus 0.1 Å, and hollows of different stacking aren't told apart.", "search": "The learned potential PET-MAD began 18 scans and 40 guesses with the bonds half made, and refined the lowest, which it also tried at 24 other places. Another learned potential climbed from 32 copies of the lowest tops. DFT tried 2 of the lowest paths, and a lower one may exist. Moves between sites and conformers are taken to be faster than the step. One calculator jumped between all these structures, which is the likely cause of any warning on its trajectory's energy.", "known_errors": ["Against 15 barriers of small molecules on Ru, Rh, Ir and NiAl, derived from measurements (three are those of functionals that match molecular beams, one of them RPBE), the mean absolute error was 0.41 eV (46% of the mean size) in rev-vdW-DF2, 0.50 (55%) in r²SCAN+rVV10, 0.35 (39%) in optB88-vdW and 0.16 (18%) in RPBE. On average rev-vdW-DF2 put the 7 from the gas 0.56 eV (77%) too low, the 5 splittings on the surface 0.29 eV (31%) too low and the 3 recombinations 0.28 eV (22%) too high. In rev-vdW-DF2, 29 differences between them of over 0.2 eV (0.87 on average) were 58% off, and 86% had the right sign. So rev-vdW-DF2 missed our pass mark (0.2 eV and 25%, with differences under 50% off and 85% right in sign). RPBE met it. Trends between faces are barely tested. No measured case had a halogen, a precursor or a large ligand, or was on Mo or a silicide.", "In all 26 whole reactions that were checked against tabulated enthalpies (of metal halides, carbonyls and RuO₄), all four methods put the way from the gaseous precursor to the film too far uphill, by a mean 1.6 to 1.9 eV a molecule (47% to 57% of the mean size). Their spread doesn't show this error, and how it's shared among the steps is unknown.", "A random 162 steps were searched again on PET-MAD alone, about three times as hard and from another seed. In rev-vdW-DF2 its top was over 0.1 eV lower (about 14% of a typical barrier) in 24, and that much higher in 11. Only 10 of the lower ones were converged saddles that lead to the products, and those were at most 0.5 eV lower.", "As a test of the program alone, VASP made r²SCAN+rVV10 single points on the same structures for 1099 steps of smaller fragments without spin. Its barriers differed from our DFT code's by a mean 0.004 eV (0.6% of their mean size), and by at most 0.03."], "outcome": "The top is a saddle that was converged on DFT's forces, with a negative curvature along its mode. DFT relaxations from its two sides gave the structures before and after it. Those could stop at 0.05 eV/Å, so either may be a shelf and no true minimum.", "top_above_the_reactants_eV": {"rev-vdW-DF2": 1.95, "r²SCAN+rVV10": 2.24, "optB88-vdW": 2.15, "RPBE": 2.03, "range": "0.29 eV, 14% of their mean size (0.29 eV without RPBE)"}, "reaction_energy_eV": {"rev-vdW-DF2": 0.24, "r²SCAN+rVV10": 0.6, "optB88-vdW": 0.41, "RPBE": -0.05, "range": "0.65 eV, 200% of their mean size (0.36 eV without RPBE)", "signs": "differ, but only by RPBE's"}, "rates": {"about": "By transition-state theory, at kT/h over the highest in free energy of the top and the two sides, with no tunnelling, diffusion or count of equivalent paths. Where two fragments meet, a constant is per site, and is to be multiplied by both coverages. The adsorbate's atoms vibrate harmonically on a rigid slab, with imaginary modes and those under 50 cm⁻¹ raised to that, which understates the entropy of what is loosely bound.", "°C": [200, 300, 400], "forward": {"rev-vdW-DF2_zero_point_change_to_the_top_eV": -0.02, "rev-vdW-DF2_prefactor_over_the_top_at_300_°C_per_s": "3.0e+13", "log10_rate_constant_per_s": {"rev-vdW-DF2": [-7.1, -3.4, -0.9], "r²SCAN+rVV10": [-10.2, -6.0, -3.1], "optB88-vdW": [-9.3, -5.2, -2.4], "RPBE": [-8.0, -4.2, -1.5], "range": [3.1, 2.6, 2.2], "range_without_RPBE": [3.1, 2.6, 2.2]}}, "backward": {"rev-vdW-DF2_zero_point_change_to_the_top_eV": -0.16, "rev-vdW-DF2_prefactor_over_the_top_at_300_°C_per_s": "3.8e+11", "log10_rate_constant_per_s": {"rev-vdW-DF2": [-4.9, -2.1, 0.0], "r²SCAN+rVV10": [-4.3, -1.5, 0.4], "optB88-vdW": [-5.3, -2.3, -0.3], "RPBE": [-8.9, -5.3, -2.8], "range": [4.6, 3.8, 3.2], "range_without_RPBE": [1.0, 0.8, 0.7]}}}, "in_rev-vdW-DF2": {"apart": {"Hf(N(CH3)2)2(NH2)(Cp)*": "Hf to 4 Hf and 1 N; N to 1 Hf (×3)", "H*": "H to 1 Hf", "Hf(N(CH3)2)(NH2)(Cp)*": "Hf to 4 Hf and 1 N; N to 1 Hf (×2)", "HN(CH3)2*": "N to 1 Hf"}, "along_the_path": {"before": {"eV_against_the_top_on_the_structures_mesh": -0.28, "parting_Hf1–N6_Å": 2.44, "forming_N6–H33_Å": 2.63, "bonded": "Hf to 4 Hf and 1 N; N to 1 Hf (×3); H to 1 N"}, "top": {"eV_against_the_top_on_the_structures_mesh": 0.0, "parting_Hf1–N6_Å": 3.58, "forming_N6–H33_Å": 1.41, "bonded": "Hf to 4 Hf and 1 N; N to 1 Hf (×3); H to 1 Hf and 1 N"}, "after": {"eV_against_the_top_on_the_structures_mesh": -0.89, "parting_Hf1–N6_Å": 5.42, "forming_N6–H33_Å": 1.03, "bonded": "Hf to 4 Hf and 1 N; N to 1 Hf (×2)"}}, "at_the_top": {"bonds_to_the_slab_Å": {"Hf1–N(s)": [2.31], "Hf1–Hf(s)": [3.14, 3.19, 3.38, 3.39], "N6–Hf(s)": [2.37], "N15–Hf(s)": [2.3], "N30–Hf(s)": [2.25], "H33–N(s)": [1.19], "H33–Hf(s)": [2.16]}, "own_bonds_Å": {"C2–N6": 1.46, "N6–C7": 1.45, "Hf1–N15": 2.23, "C11–N15": 1.47, "N15–C16": 1.47, "Hf1–C20": 2.5, "Hf1–C22": 2.5, "C20–C22": 1.42, "Hf1–C24": 2.54, "C22–C24": 1.42, "Hf1–C26": 2.57, "C24–C26": 1.42, "Hf1–C28": 2.54, "C20–C28": 1.42, "C26–C28": 1.41, "Hf1–N30": 2.25}, "bader_charge_e": -0.49, "bader_charges_e": {"Hf1": 1.71, "C2": 0.3, "N6": -1.14, "C7": 0.29, "C11": 0.29, "N15": -1.2, "C16": 0.3, "C20": -0.16, "C22": -0.17, "C24": -0.17, "C26": -0.12, "C28": -0.16, "N30": -1.31}, "work_function_eV": {"clean": 2.87, "with_it": 2.65}, "d_band_centre_of_the_bonded_atoms_when_clean_eV": 1.44, "largest_move_of_a_slab_atom_Å": 0.2, "wavenumbers_cm-1": "606i 48 61 68 79 98 111 118 120 135 163 173 192 209 214 222 238 245 249 257 264 274 278 306 352 381 427 453 456 476 487 583 592 597 616 685 736 750 778 823 834 842 877 896 910 1000 1013 1015 1017 1050 1054 1057 1066 1090 1104 1105 1118 1125 1183 1198 1231 1246 1355 1361 1365 1369 1386 1391 1411 1420 1425 1427 1435 1438 1445 1447 1457 1463 1475 1504 2737 2752 2755 2791 2863 2880 2885 2911 2926 2927 3001 3015 3128 3133 3155 3159 3203 3333 3393", "structure_Å": "Hf1 0.00 0.00 2.36; C2 -1.38 -4.06 2.76; H3 -0.38 -4.21 2.31; H4 -1.96 -5.01 2.64; H5 -1.22 -3.95 3.85; N6 -2.05 -2.92 2.14; C7 -3.33 -2.69 2.78; H8 -4.02 -3.57 2.68; H9 -3.83 -1.82 2.32; H10 -3.26 -2.49 3.87; C11 2.45 2.07 2.66; H12 3.01 1.17 2.36; H13 2.92 2.98 2.21; H14 2.56 2.20 3.75; N15 1.04 1.97 2.24; C16 0.32 3.10 2.84; H17 0.80 4.06 2.54; H18 0.35 3.07 3.95; H19 -0.72 3.13 2.50; C20 -0.50 -1.40 4.37; H21 -1.43 -1.97 4.37; C22 0.75 -1.84 3.88; H23 0.99 -2.81 3.45; C24 1.69 -0.79 4.09; H25 2.74 -0.81 3.83; C26 1.00 0.28 4.72; H27 1.43 1.23 5.03; C28 -0.36 -0.08 4.87; H29 -1.14 0.52 5.32; N30 -2.09 0.84 2.28; H31 -2.78 0.17 2.64; H32 -2.21 1.67 2.86; H33 -2.47 -3.65 1.01; Hf(s) -2.24 1.03 0.05; Hf(s) 0.90 1.82 -0.05; Hf(s) -1.39 -2.04 0.04; Hf(s) 1.69 -1.33 0.00; N(s) -0.29 -0.10 0.07; N(s) -2.65 -4.09 -0.08"}}, "notes": ["Whatever has over nine atoms other than H is in a wider cell than the rest. Each energy is taken against its own cell's clean slab."], "run_times": ["a search for a fragment's poses with the learned potential PET-MAD (152 atoms): 1,503 s on 16 vCPUs (Intel Xeon).", "a search for a step's saddles with the learned potential PET-MAD (153 atoms): 2,711 s on 16 vCPUs (Intel Xeon).", "rev-vdW-DF2 search for a saddle and its ends in our DFT code, with the learned potential PET-MAD choosing the steps (153 atoms): 2,559 s on 16 vCPUs (AMD EPYC).", "rev-vdW-DF2 relaxation of a slab in our DFT code (120 atoms): 125 s on 16 vCPUs (AMD EPYC).", "a run of our DFT code that needed more memory, 2 runs (120 to 153 atoms): 274 to 345 s each on 16 vCPUs (AMD EPYC).", "rev-vdW-DF2 single point on a slab in our DFT code, with a search for lower electronic states, 2 runs (120 to 153 atoms): 1,102 to 1,261 s each on 32 vCPUs (Intel Xeon).", "r²SCAN+rVV10 single point on a slab in our DFT code, with a search for lower electronic states, 2 runs (120 to 153 atoms): 631 to 994 s each on 16 vCPUs (AMD EPYC, Intel Xeon).", "optB88-vdW single point on a slab in our DFT code, with a search for lower electronic states, 2 runs (120 to 153 atoms): 323 to 1,058 s each on 16 vCPUs (Intel Xeon).", "RPBE single point on a slab in our DFT code, with a search for lower electronic states, 2 runs (120 to 153 atoms): 215 to 226 s each on 16 vCPUs (AMD EPYC, Intel Xeon).", "rev-vdW-DF2 single point on a slab in our DFT code, with a search for lower electronic states (120 atoms): 122 s on 16 vCPUs (AMD EPYC).", "searches for saddles and their ends with a learned potential, and not DFT (153 atoms): 30 s on one shared H100.", "rev-vdW-DF2 force constants of an adsorbate by finite differences in our DFT code, 6 runs (153 atoms): 1,871 to 3,483 s each on 16 vCPUs (AMD EPYC, Intel Xeon)."]}